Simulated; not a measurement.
{"formula": "AlNbO4", "space_group": "C2/m", "property": "barrier to an ion's migration", "of": {"ion": "Al", "charge": 3, "mechanism": "vacancy", "path": "the easiest"}, "method": {"name": "r²SCAN in a supercell, on paths from nudged elastic bands in the learned potential PET-MAD", "program": "The DFT code, with UPET 0.3.1 and ASE 3.30 for the paths"}, "notes": ["The barrier is the least energy, above the lowest form of one isolated vacancy, at which the hops that were found join into an endless path. The energy to make the vacancy, its binding to other defects, and zero-point motion are left out.", "The supercell has 72 atoms and repeats every 9.3 Å, with the crystal's lattice held. The vacancy is made by removing Al³⁺, against a uniform background charge, so no polaron goes with it. A real vacancy may take a lower charge than that.", "The potential's own values and the size corrections come from structures that the learned potential PET-MAD relaxed and DFT didn't. The potential was trained on r²SCAN, and has no notion of charge.", "Each energy has its own size correction, for the strain between the defect and its periodic copies, which the potential finds in a cell of 288 atoms. By a sum over point charges, the charge's interaction with its copies makes the barrier too high by about 1.7 eV divided by the static permittivity, which wasn't calculated.", "Fixed settings of the search for hops, unless a run says otherwise: BFGS relaxes the defect's forms to 0.015 eV/Å or for 150 steps, whichever comes first. A band starts with 5 to 9 images between its ends, and has springs of 1 eV/Å² and the improved tangent. FIRE moves it to 0.3 eV/Å or for 25 steps, and then, with its top image climbing and looser limits for the others, to 0.04 eV/Å or for 80 steps. A band that passes a resting place is split there. A top image that hasn't settled is then moved on its own, by BFGS. A hop is given up if its ends relax to other places, if over 0.12 eV/Å is left on its top image, or if an atom jumps over 2.2 Å between images. In a larger cell BFGS relaxes each form and saddle to 0.01 eV/Å or for 110 steps, with a saddle kept from moving along its band. Any band still running 120 minutes into the search is stopped, and so is any relaxation at 180 minutes.", "Fixed settings of DFT's correction of a hop: it takes up to 10 quasi-Newton steps, which start from the potential's force constants and move no atom over 0.2 Å. They end once the next is predicted to change the energy by under 0.02 eV, or 0.06 after the last that is allowed, and that change is added. A saddle whose first forces reach 0.15 eV/Å (rms) is also tested by a step off it, if any step is left.", "The remaining notes are on the crystal's structure and ground state.", "In a wide-gap oxide of Ti, V, Nb, Ta, Mo or W, the gap in r²SCAN is typically 0 to 15% below the measured edge of absorption, by our tests."], "caution": "Some of these results are doubtful; see the notes after them.", "values": {"barrier_eV": 1.88, "path_crosses_the_crystal": "along b", "hops_calculated_in_DFT": [{"between": "two Al sites", "length_Å": 2.92, "saddle_above_the_lowest_form_eV": 1.88}, {"between": "two Al sites", "length_Å": 3.77, "direction": "along b", "saddle_above_the_lowest_form_eV": 2.35}], "neighbours_of_the_moving_ion": {"at_the_limiting_saddle": "3 O at 1.68 to 1.82 Å", "nearest_other_atom_there": "O at 2.21 Å", "nearest_O_there_had_they_not_moved": "1.31 to 1.93 Å", "nearest_O_when_it_is_on_its_lattice_site": "6 at 1.84 to 1.97 Å"}, "size_correction_in_the_barrier_eV": -0.31, "by_the_learned_potential_alone": {"barrier_eV": 1.98, "energies_along_the_limiting_hop_without_size_correction_eV": [0.0, 0.68, 1.84, 1.98, 2.29, 0.88, 0.01], "limiting_hop_bows_by_Å": 0.6}}, "structure": {"cell": {"a": 12.135, "b": 3.766, "c": 6.482, "beta": 107.77}, "sites": [["Al", "4i", 0.2021, 0, 0.3235], ["Nb", "4i", 0.1047, 0, 0.7369], ["O", "4i", 0.0572, 0, 0.3624], ["O", "4i", 0.1409, 0, 0.0265], ["O", "4i", 0.2631, 0, 0.6418], ["O", "4i", 0.3575, 0, 0.2964]], "relaxed_in": "r²SCAN", "starting_structure": "a calculated one from the Materials Project"}, "ground_state": {"method": "r²SCAN", "program": "dft", "energy_above_hull_meV_per_atom": 0, "magnetic_order": "none"}, "notes_on_the_results": {"notes": ["On the potential's vacancy and saddle, r²SCAN found forces of 0.58 eV/Å (rms). Relaxing them in r²SCAN moved atoms by up to 0.10 Å. That took 6 steps for the vacancy and 4 steps for the saddle.", "No barrier is given for all three directions, since the search in the learned potential found no path in all three directions among the hops of up to 6.3 Å that it screened. It dropped 2 of those, for lying over about 5 eV halfway or for sliding to another resting place. Longer hops weren't tried.", "In the supercell the potential has 2.29 eV for the saddle that limits its own easiest path, and on the same structures, with no atom moved, a second potential, PET-OMat, has 2.33 eV.", "The search follows a limited number of forms and hops, and can miss a lower path. Of 5 candidate hops, 2 were followed to a saddle."]}, "run_times": {"this_property": ["The learned potential PET-MAD, relaxations and nudged elastic bands for a vacancy's hops (71 atoms, at least 2 paths, minima and saddles relaxed again with 287 atoms): 18 min on 16 vCPUs (AMD EPYC).", "The learned potential PET-MAD, finite-difference Hessian to precondition DFT's steps, 3 runs (71 atoms): 56 to 73 s each on 4 vCPUs (AMD EPYC), summing to 3.3 min.", "r²SCAN single point, 19 runs (71 atoms, 1 k-point, charged cell): 11 to 16 s each on 4 vCPUs (AMD EPYC), summing to 4.5 min.", "Together these used 5.3 vCPU-hours."]}}